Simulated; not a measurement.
{"compound": "Al(C9H22N3Si)(Me)2", "formula": "C11H28AlN3Si", "g_per_mol": 257.4, "ligands_with_charges_guessed_from_their_bond_lengths": {"C9H22N3Si": "[CH2-][Si](C)(C)C1N(C)CN(C)CN1C, bound by 1 C and 1 N", "Me": "[CH3-], bound by 1 C"}, "crystal": "The start is a measured structure (at 153 K, Kamps et al., 2009, doi:10.1039/b911925f; COD 7002375). As it's used here, it's in P2_1/c and is made of molecules, with 4 C11H28AlN3Si in a primitive cell.", "method": "Plane-wave PAW DFT in VASP 6.6.1, at 520 eV, without spin–orbit coupling. rev-vdW-DF2 relaxed the crystal, with its cell and in its starting symmetry unless a mode at Γ proved clearly unstable, and the free molecule. r²SCAN-D4, r²SCAN+rVV10 and, in all but the dearest crystals, PBE0-D4 are single points on those structures. The compound is taken to stay this crystal and to evaporate whole: melting, other crystal forms, the loss of a ligand and decomposition weren't calculated, so a value doesn't show that it can be sublimed. Each molecule is in a cube that keeps it over 9 Å from its images, with a dipole correction. The crystal's k-mesh is 3×2×1 for its energies, in a primitive cell of 6.6×11.9×19.5 Å, and repeats over at least 10.5 Å for its relaxation. PBE0's exact exchange is cut off at 7 Å in both phases. No larger or smaller molecule was tried in the vapour. Its vibrations weren't calculated, so it has no vapour pressure, and the crystal's stability is untested.", "known_errors": ["In a check against measurements, rev-vdW-DF2 met our marks for enthalpies and temperatures, but missed our mark for changes between like compounds. They're mostly halides, carbonyls, cyclopentadienyls and β-diketonates, with no amide or alkoxide. Some vibrations, single points and gases' shapes were redone after its first scores.", "On 69 measured crystals the enthalpy's mean error was 13% in rev-vdW-DF2, 13% in r²SCAN-D4, 19% in r²SCAN+rVV10 and 11% in PBE0-D4, with biases of +8%, +3%, +17% and +3%. Part of that is the measurements', as two of one compound differ by 13% on average, in the 39 that have several. In rev-vdW-DF2 the change between 92 like pairs was off by 14 kJ/mol (81% of its mean size), with the right sign in 40 of the 53 changes of 10 kJ/mol or more.", "On 29, the kelvins at which a measured pressure is reached were off by 8%, 12%, 8% and 12%, in that order of methods, and the pressures by a mean 1.0, 1.6, 1.0 and 1.7 powers of ten. For the 16 metal-organics, hypothetical packings included, log10 of the calculated pressure over the measured one averaged +1.2, +1.9, +0.1 and +2.4, and 9 M(acac)3's entropies of sublimation were 12 to 20% too high, which r²SCAN+rVV10's high enthalpies offset.", "Hypothetical packings were off by 24% in 25 enthalpies and 15% in 6 temperatures, in rev-vdW-DF2. The worst temperature, ZrBr4's, was off by -44%.", "A second DFT program, our DFT code, repeated 44 early crystals' static energies on the same structures. It differed by a mean 1.5% in r²SCAN+rVV10, but was always lower in rev-vdW-DF2: by 4 to 7% for compounds with carbon, and by up to 18% for halides.", "In small crystals, 680 eV (six tested) or finer grids (five) moved the static energies by 0.6% at most. Another 3 Å on the least vacuum and the mesh's least repeat (eleven) moved them by up to 0.3%, or 2% in SbI3. A larger cell for the vibrations moved six crystals' entropies by up to 1.6%, and their lowest optical modes by up to 7%, but in 39 whose first cell had forces of over 0.04 eV/Å it moved the entropy by up to 6%, and in 17 of those a low mode by 10 to 58%. ", "For a random 30 early molecules of over 35 atoms, a longer search of the gas's shapes, from another seed, gained at most 0.6 kJ/mol (0.3% of the static energy). "], "spin": {"net_unpaired_electrons": "0", "about": "No other spin of the crystal's own molecule was calculated."}, "sublimation": [{"change": "Al(C9H22N3Si)(Me)2, crystal → Al(C9H22N3Si)(Me)2, gas", "static_energy_kJ_per_mol": {"rev-vdW-DF2": 113.9, "r²SCAN-D4": 103.9, "r²SCAN+rVV10": 117.4, "PBE0-D4": 97.4, "range": "20.0 kJ/mol, 18% of their mean size"}, "enthalpy_at_298_K_kJ_per_mol_guessed_as_2RT_less": {"rev-vdW-DF2": 108.9, "r²SCAN-D4": 99.0, "r²SCAN+rVV10": 112.5, "PBE0-D4": 92.5, "range": "20.0 kJ/mol, 19% of their mean size"}}], "parts_of_the_first_static_energy_kJ_per_mol": {"parting_the_rigid_molecules_in_rev-vdW-DF2": 116.0, "their_relaxing_in_the_gas_in_rev-vdW-DF2": -2.1, "the_D4_term_of_r²SCAN-D4": 62.9, "the_D4_term_of_PBE0-D4": 99.9}, "in_rev-vdW-DF2": {"mean_bonds_Å": {"measured": {"Al–C": 1.978, "Al–N": 2.053}, "relaxed_crystal": {"Al–C": 1.995, "Al–N": 2.077}, "gas": {"Al–C": 1.994, "Al–N": 2.089}}, "crystal": {"density_g_per_cm3": 1.106, "short_contacts_between_molecules_Å": {"H···H": 2.18, "C···H": 2.84, "N···H": 2.74, "Al···C": 4.1}, "space_group": "P2_1/c", "hall_symbol": "-P 2ybc", "cell_Å_and_degrees": [6.65, 19.458, 13.563, 90.0, 118.257, 90.0], "fractional_sites": "Si 0.8817 0.8833 0.8538; Al 0.6165 0.7500 0.7364; N 0.2980 0.9045 0.4820; N 0.5607 0.9611 0.6525; N 0.5641 0.8369 0.6382; C 0.0728 0.9069 0.3842; C 0.5890 0.0212 0.7224; C 0.3317 0.9622 0.5565; C 0.7375 0.8358 0.5979; C 0.3310 0.8404 0.5422; C 0.3546 0.7419 0.7684; C 0.6302 0.6758 0.6392; C 0.8336 0.9208 0.9687; C 0.1307 0.9263 0.8482; C 0.5990 0.8969 0.7148; C 0.9021 0.7877 0.8641; H 0.0563 0.8651 0.3262; H 0.0517 0.9565 0.3412; H 0.9322 0.9014 0.4065; H 0.4727 0.0201 0.7605; H 0.5531 0.0678 0.6707; H 0.7655 0.0243 0.7904; H 0.1992 0.9610 0.5866; H 0.3104 0.0102 0.5093; H 0.6865 0.7972 0.5311; H 0.9040 0.8209 0.6673; H 0.7505 0.8865 0.5658; H 0.2092 0.8349 0.5769; H 0.3053 0.7969 0.4856; H 0.1888 0.7330 0.6931; H 0.3346 0.7864 0.8136; H 0.3839 0.6965 0.8229; H 0.6176 0.6242 0.6699; H 0.7879 0.6762 0.6313; H 0.4851 0.6798 0.5535; H 0.6887 0.8951 0.9714; H 0.7992 0.9764 0.9601; H 0.9853 0.9116 0.0504; H 0.2880 0.9164 0.9272; H 0.1113 0.9825 0.8378; H 0.1573 0.9060 0.7793; H 0.4616 0.8901 0.7399; H 0.9225 0.7711 0.9463; H 0.0532 0.7698 0.8580"}, "gas": {"Al(C9H22N3Si)(Me)2": {"search": "The learned potential OrbMol-v2 relaxed 16 shaken starts, with any groups turned, and no other isomer tried. DFT relaxed the shape that it has in the crystal's start, and the potential's lowest. They ended within 0.3 kJ/mol.", "ligand_atoms_at_bonding_distance": "Al has 3 C and 1 N", "dipole_D": 4.11, "structure_Å": "Si 1.204 -1.624 0.497; Al 1.100 1.364 1.358; N -2.261 1.004 -1.319; N -1.048 -1.071 -1.367; N -0.535 0.598 0.309; C -2.989 1.995 -2.095; C -0.583 -2.141 -2.238; C -1.716 -0.046 -2.166; C -1.500 0.041 1.299; C -1.197 1.612 -0.541; C 2.172 2.348 0.003; C 0.276 2.466 2.789; C 2.605 -2.168 -0.639; C 0.288 -3.133 1.166; C 0.032 -0.483 -0.575; C 1.803 -0.460 1.817; H -3.414 2.751 -1.418; H -3.816 1.508 -2.632; H -2.348 2.517 -2.842; H -1.436 -2.545 -2.804; H -0.153 -2.956 -1.642; H 0.187 -1.800 -2.968; H -0.992 0.392 -2.917; H -2.543 -0.514 -2.725; H -1.994 0.876 1.813; H -0.947 -0.547 2.043; H -2.247 -0.589 0.800; H -0.407 2.061 -1.185; H -1.619 2.400 0.102; H 1.674 3.256 -0.380; H 2.465 1.745 -0.875; H 3.116 2.691 0.466; H -0.422 3.228 2.398; H 1.057 3.024 3.335; H -0.273 1.878 3.544; H 3.143 -1.290 -1.034; H 2.269 -2.772 -1.496; H 3.331 -2.769 -0.069; H 0.993 -3.740 1.757; H -0.129 -3.779 0.379; H -0.540 -2.849 1.833; H 0.736 0.069 -1.253; H 2.906 -0.460 1.846; H 1.455 -0.780 2.815"}}}, "run_times": ["r²SCAN single point on a molecule, to choose its spin, in VASP (44 atoms): 57 s on 16 vCPUs (AMD EPYC).", "rev-vdW-DF2 relaxation of a crystal and its cell in VASP (176 atoms): 697 s on 16 vCPUs (AMD EPYC).", "single points on a crystal, up to r²SCAN+rVV10, in VASP (176 atoms): 1,210 s on 16 vCPUs (AMD EPYC).", "single points on a crystal, up to PBE0, in VASP (176 atoms): 5,265 s on 32 vCPUs (AMD EPYC).", "rev-vdW-DF2 single point on a molecule in its crystal's shape, in VASP (44 atoms): 151 s on 16 vCPUs (AMD EPYC).", "a search of a molecule's shapes, with the learned potential OrbMol-v2 (44 atoms): 41 s on 8 vCPUs (Intel Xeon).", "rev-vdW-DF2 relaxation of a molecule in VASP, 2 runs (44 atoms): 286 to 605 s each on 16 vCPUs (AMD EPYC, Intel Xeon).", "single points on a molecule, up to r²SCAN+rVV10, in VASP (44 atoms): 348 s on 16 vCPUs (AMD EPYC).", "single points on a molecule, up to PBE0, in VASP (44 atoms): 144 s on 16 vCPUs (AMD EPYC)."]}